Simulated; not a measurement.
{"formula": "KAlH4P4O14", "space_group": "P-1", "property": "one free layer's structure and bands, and the energy to peel it off the crystal", "method": {"name": "r²SCAN+rVV10, with HSE06 for the gap that is marked so", "program": "dft", "known_error": "In our tests its exfoliation energies lay within the wide scatter of measurements for three crystals and 35% under the one measurement for a fourth, the gaps of 11 monolayers were on average a fifth narrower than tunnelling spectra give on a substrate (which itself narrows them), and the ionisation energies of three dichalcogenides were within 0.15 eV of the usual values on a substrate, so that with the narrow gaps their affinities came out 0.4 to 0.6 eV too large, while wide-gap BN's ionisation energy was 1.5 eV too small. Those tests were all without HSE06."}, "notes": ["Energies are for each Å² that the layer has in the crystal.", "The layers touch through hydrogen atoms and may be held by hydrogen bonds, which hold none of the crystals in our tests.", "Here k is in the reciprocal vectors of the layer's cell.", "The layer's values leave out spin–orbit coupling.", "The shortest contact between the crystal's layers is H–O.", "The layer was relaxed with about 14 Å of vacuum between its images, keeping its symmetry, and wasn't tested for distortions or unstable vibrations. Its cell is converged to about 0.3% by its stress, with any steps made between relaxations in fixed cells.", "The space group and the ground state are the bulk crystal's, as are the sizes of the errors in the later notes, though their warnings about the method hold for the layer too.", "The remaining notes are on the crystal's structure and ground state.", "The gap in r²SCAN+rVV10 is typically 20 to 30% too narrow, by our tests."], "caution": "Some of these results are doubtful; see the notes after them.", "values": {"exfoliation_energy_meV_per_Å2": null, "exfoliation_energy_without_relaxing_the_layer_meV_per_Å2": 99.2, "layer_band_gap_eV": null, "layer_spacing_in_the_crystal_Å": 7.57, "shortest_contact_between_layers_Å": 1.51}, "structure": {"free_layer": {"layer_group_in_its_standard_setting": "p-1", "cell": {"a": 4.691, "b": 7.192, "gamma": 107.12}, "columns": ["element", "x", "y", "height_Å"], "atoms": [["K", 0.0, 0.0, 0.0], ["Al", 0.0, 0.5, 0.0], ["H", 0.3248, 0.127, -3.05], ["H", 0.8598, 0.8843, -2.57], ["H", 0.1402, 0.1157, 2.57], ["H", 0.6752, 0.873, 3.05], ["P", 0.3604, 0.7857, -2.162], ["P", 0.4367, 0.4173, -2.045], ["P", 0.5633, 0.5827, 2.045], ["P", 0.6396, 0.2143, 2.162], ["O", 0.4342, 0.2674, -3.147], ["O", 0.3697, 0.5906, -2.899], ["O", 0.1649, 0.884, -2.89], ["O", 0.6824, 0.9246, -2.198], ["O", 0.7406, 0.5, -1.438], ["O", 0.1856, 0.3466, -1.047], ["O", 0.2691, 0.732, -0.716], ["O", 0.7309, 0.268, 0.716], ["O", 0.8144, 0.6534, 1.047], ["O", 0.2594, 0.5, 1.438], ["O", 0.3176, 0.0754, 2.198], ["O", 0.8351, 0.116, 2.89], ["O", 0.6303, 0.4094, 2.899], ["O", 0.5658, 0.7326, 3.147]], "relaxed_in": "r²SCAN+rVV10"}, "bulk_crystal": {"cell": {"a": 4.849, "b": 7.377, "c": 7.648, "alpha": 82.54, "beta": 84.25, "gamma": 74.63}, "sites": [["K", "1a", 0, 0, 0], ["Al", "1c", 0, 0.5, 0], ["H", "2i", 0.1224, 0.7878, 0.4156], ["H", "2i", 0.3093, 0.9965, 0.616], ["P", "2i", 0.3156, 0.2368, 0.3175], ["P", "2i", 0.4214, 0.6085, 0.2294], ["O", "2i", 0.1667, 0.2779, 0.1478], ["O", "2i", 0.1638, 0.1614, 0.4794], ["O", "2i", 0.2483, 0.629, 0.0709], ["O", "2i", 0.2644, 0.4111, 0.8129], ["O", "2i", 0.3054, 0.7807, 0.3364], ["O", "2i", 0.3696, 0.4319, 0.3606], ["O", "2i", 0.3817, 0.8982, 0.7174]], "relaxed_in": "r²SCAN+rVV10", "starting_structure": "a calculated one from the Materials Project"}}, "ground_state": {"method": "r²SCAN+rVV10", "program": "dft", "energy_above_hull_meV_per_atom": 0, "magnetic_order": "none"}, "notes_on_the_results": {"notes": ["As the free layer relaxes it breaks or forms bonds (K–O goes from 4.21 to 3.17 Å), so it's no longer the crystal's layer. So the relaxed layer's figures are unreliable, and none is given as a value. Its structure is given as its runs left it.", "The layer changes its shape when it's freed, with atoms moving by up to 1.1 Å.", "In the search for a better stacking of the layers, at least one stacking formed or broke a bond as its atoms relaxed, and is counted as it was before that.", "The layer's gap comes out indirect, with its valence top at k = (0, 0.5) and its conduction bottom at Γ, but by under 0.1 eV, too little for the method to settle.", "In HSE06, by the DFT code, at the same positions and without spin–orbit coupling, the layer's gap is 7.71 eV, direct or nearly so. The crystal's gap in HSE06 is 7.82 eV."]}, "run_times": {"this_property": ["r²SCAN+rVV10 single point, 20 runs (24 atoms): from 7 s to 10 s (both of those: 60 k-points) on 16 vCPUs (AMD EPYC), summing to 2.8 min.", "r²SCAN+rVV10 relaxation in a fixed cell, 10 runs (24 atoms): from 12 s (15 k-points, cell with vacuum, 6 steps) to 29 s (60 k-points, 15 steps) on 16 vCPUs (AMD EPYC), summing to 3.1 min.", "r²SCAN+rVV10 single point with band energies, 2 runs (24 atoms, 20 k-points, cell with vacuum): 20 s (bands at 43 k-points) and 25 s (bands at 77 k-points) on 16 vCPUs (AMD EPYC).", "HSE06 single point with band energies (24 atoms, 12 k-points, bands at 2 k-points, cell with vacuum): 27 s on 32 vCPUs (AMD EPYC).", "HSE06 single point with band energies (24 atoms, 24 k-points, bands at 2 k-points): 25 s on 16 vCPUs (AMD EPYC).", "Together these used 2.1 vCPU-hours."]}}